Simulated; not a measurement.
{"material": "amorphous B₀.₈La₀.₂O₁.₅ on 4H-SiC", "family": "amorphous insulators on GaN and silicon carbide", "design": {"channel": "4H-SiC", "host": "B", "guest": "La", "share": 0.2, "nitrogen": 0}, "what": "one cell of amorphous B₀.₈La₀.₂O₁.₅", "formula": "La10B40O75", "method": "Quenched from the melt with the learned potential PET-MAD, which also gave the vibrations, and relaxed with its cell in r²SCAN (our DFT code). The gap with vibrations is from one snapshot, so its difference from the gap at rest is noisy. A gap is at Γ. It passes over one filled level for every 20 anions, and up to as many empty ones that are spread over fewer than ten atoms. The optical permittivity is from r²SCAN in VASP.", "check_against_measurements": {"summary": "Barriers for holes were compared with 18 photoemission values from three groups, mostly of simple oxides on GaN. A change of insulator within one group's values was 0.63 eV off, against 1.03 eV for predicting no change, but among the metal oxides alone it was hardly better than predicting no change. Barriers for electrons failed the same check (1.6 eV off, no better than no change), and oxynitrides, the interface's own dipole and the other properties are unchecked.", "properties": {"barrier for holes": {"bar": "missed, with an error in a change of 0.63 eV, where 0.5 was allowed and predicting no change gives 1.03", "least_change_taken_as_resolved": "0.65 eV"}}, "failed": {"barrier for electrons": "an error in a change of 1.63 eV, against a bar of 0.50 and 1.60 for predicting no change"}}, "known_limit": "Against 12 measured cases on GaN and SiC, ten of this method's conduction edges were within about 0.8 eV, as often high as low. MgO's was about 3 eV too low, and that of an oxide of Al and Ti 1.5 eV too high. So a change in the barrier for electrons between insulators was no better than predicting none.", "caveats": ["By our own rule, a cell is partly crystallised if its cations' strongest Bragg peak is over half a perfect crystal's. Glassy ones have 0.15 to 0.4 of it, and some lie between.", "The hybrid's gaps of these glasses can miss those of real films by about 2 eV either way. Silica's is 9.9 eV against a measured 8.9 (Afanas'ev and Stesmans, 2000), and MgO's barriers on GaN are 2.3 eV for holes and 0.1 for electrons, against a measured 1.2 and 2.8 (Supardan and colleagues, 2019)."], "quench_ps": 14.7, "partly_crystallised": false, "density_g_cm3": 3.169, "optical_permittivity_zz": 2.648, "gap_ev": {"r2scan": 4.658, "hse06": 6.73, "dielectric_dependent_pbe0": 8.117, "dielectric_dependent_pbe0_with_vibrations": 7.889}, "cations": {"B": {"anions_around": 3.075, "median_bond_angstrom": 1.375}, "La": {"anions_around": 7.5, "median_bond_angstrom": 2.557}}, "largest_force_left_ev_angstrom": 0.197, "structure_from_learned_potential": {"lattice_angstrom": [[11.886, 0.0, 0.0], [0.0, 11.886, 0.0], [0.0, 0.0, 11.886]], "sites_fractional": [["O", 0.5034, 0.2588, 0.5155], ["O", 0.7532, 0.0849, 0.7167], ["O", 0.5444, 0.9549, 0.2847], ["O", 0.0474, 0.2126, 0.1005], ["B", 0.2865, 0.3338, 0.2222], ["La", 0.1805, 0.0443, 0.3628], ["B", 0.455, 0.0207, 0.254], ["B", 0.9724, 0.7157, 0.7479], ["O", 0.6506, 0.7361, 0.0445], ["O", 0.4995, 0.6849, 0.6316], ["B", 0.0228, 0.2435, 0.2153], ["La", 0.3961, 0.0846, 0.82], ["La", 0.6914, 0.0911, 0.3023], ["O", 0.7719, 0.6692, 0.2962], ["O", 0.9514, 0.3356, 0.2118], ["O", 0.2739, 0.1982, 0.519], ["O", 0.1409, 0.7013, 0.2313], ["B", 0.5415, 0.3038, 0.4151], ["B", 0.8543, 0.5951, 0.2828], ["B", 0.7823, 0.1597, 0.7907], ["O", 0.269, 0.0044, 0.5527], ["B", 0.5701, 0.5015, 0.9817], ["B", 0.8639, 0.7659, 0.9178], ["B", 0.3743, 0.8231, 0.9506], ["O", 0.1682, 0.2346, 0.8995], ["B", 0.1602, 0.4451, 0.3437], ["B", 0.6847, 0.6755, 0.9477], ["B", 0.8749, 0.763, 0.5358], ["O", 0.9969, 0.4518, 0.8504], ["O", 0.6113, 0.2582, 0.3436], ["O", 0.3489, 0.0092, 0.2883], ["O", 0.939, 0.8184, 0.4522], ["O", 0.4841, 0.2124, 0.92], ["B", 0.0004, 0.673, 0.045], ["O", 0.948, 0.7958, 0.8281], ["La", 0.1483, 0.868, 0.8916], ["O", 0.8659, 0.4422, 0.6962], ["O", 0.6899, 0.6299, 0.5934], ["B", 0.6585, 0.8515, 0.0422], ["La", 0.6133, 0.7716, 0.3061], ["O", 0.2008, 0.6022, 0.6222], ["O", 0.9739, 0.0379, 0.1413], ["O", 0.2609, 0.4902, 0.9147], ["B", 0.1651, 0.6796, 0.6975], ["B", 0.8912, 0.911, 0.397], ["B", 0.4752, 0.781, 0.5682], ["B", 0.8333, 0.3338, 0.6835], ["O", 0.3734, 0.8332, 0.5882], ["B", 0.781, 0.5795, 0.541], ["O", 0.9031, 0.86, 0.1926], ["O", 0.8526, 0.3253, 0.3845], ["O", 0.2627, 0.3855, 0.1261], ["O", 0.3521, 0.2385, 0.2331], ["O", 0.7186, 0.8966, 0.1343], ["O", 0.7802, 0.9354, 0.4064], ["O", 0.4761, 0.7893, 0.9057], ["O", 0.6523, 0.5679, 0.9308], ["O", 0.7554, 0.7303, 0.875], ["B", 0.3243, 0.1083, 0.5602], ["O", 0.3261, 0.4007, 0.7338], ["B", 0.7578, 0.149, 0.0122], ["B", 0.4455, 0.2146, 0.1701], ["B", 0.9325, 0.5, 0.7727], ["O", 0.8744, 0.6452, 0.5211], ["O", 0.5388, 0.9376, 0.7806], ["O", 0.7765, 0.1313, 0.9091], ["O", 0.5388, 0.5017, 0.5646], ["B", 0.5224, 0.1469, 0.5405], ["O", 0.9265, 0.6132, 0.7533], ["O", 0.4937, 0.5435, 0.0527], ["O", 0.2102, 0.7185, 0.7919], ["O", 0.831, 0.483, 0.2612], ["O", 0.0384, 0.579, 0.1006], ["O", 0.1043, 0.8993, 0.2123], ["B", 0.5146, 0.2977, 0.9884], ["O", 0.8118, 0.2983, 0.575], ["O", 0.4134, 0.6972, 0.2606], ["O", 0.9691, 0.6244, 0.2901], ["B", 0.5441, 0.8803, 0.8776], ["B", 0.8135, 0.3693, 0.4843], ["O", 0.1315, 0.5055, 0.2519], ["O", 0.0763, 0.0643, 0.9695], ["B", 0.0337, 0.1014, 0.07], ["O", 0.1929, 0.0549, 0.8117], ["O", 0.0637, 0.7726, 0.0625], ["O", 0.4921, 0.2936, 0.1026], ["O", 0.5703, 0.3904, 0.9469], ["La", 0.6791, 0.9354, 0.6236], ["B", 0.5224, 0.5038, 0.4506], ["B", 0.8317, 0.8718, 0.1048], ["O", 0.7728, 0.4769, 0.4901], ["B", 0.5783, 0.6078, 0.6007], ["B", 0.2946, 0.4485, 0.8229], ["B", 0.9845, 0.945, 0.2173], ["B", 0.2901, 0.8885, 0.532], ["O", 0.3403, 0.9324, 0.9303], ["O", 0.4947, 0.1109, 0.1853], ["O", 0.3187, 0.5891, 0.4096], ["La", 0.0957, 0.3872, 0.9959], ["B", 0.1466, 0.1259, 0.8888], ["O", 0.7457, 0.1622, 0.1151], ["O", 0.6055, 0.0839, 0.5026], ["B", 0.0637, 0.5974, 0.2194], ["O", 0.216, 0.844, 0.4598], ["O", 0.0572, 0.7358, 0.6667], ["O", 0.967, 0.9789, 0.3364], ["O", 0.0753, 0.197, 0.2997], ["O", 0.5194, 0.6049, 0.3953], ["B", 0.8787, 0.3838, 0.2877], ["La", 0.1139, 0.6726, 0.4571], ["O", 0.9105, 0.6695, 0.9813], ["O", 0.613, 0.9204, 0.9648], ["O", 0.2466, 0.3676, 0.3288], ["B", 0.4061, 0.6329, 0.3533], ["O", 0.4336, 0.1016, 0.6088], ["O", 0.1238, 0.4626, 0.4494], ["B", 0.1065, 0.7925, 0.1711], ["La", 0.2985, 0.4151, 0.5365], ["La", 0.3265, 0.5901, 0.1073], ["O", 0.553, 0.8228, 0.4972], ["O", 0.4912, 0.4097, 0.3944], ["O", 0.8275, 0.8172, 0.6189], ["O", 0.8232, 0.2661, 0.7753], ["O", 0.8552, 0.8635, 0.9939], ["O", 0.3008, 0.756, 0.0058]]}, "structure_after_r2scan": {"lattice_angstrom": [[11.608, 0.292, 0.746], [0.292, 11.777, -0.772], [0.746, -0.772, 11.689]], "sites_fractional": [["O", 0.4761, 0.2941, 0.5047], ["O", 0.7225, 0.1299, 0.7494], ["O", 0.5838, 0.0163, 0.2996], ["O", 0.0427, 0.2148, 0.1393], ["B", 0.3392, 0.3505, 0.1931], ["La", 0.1924, 0.0565, 0.3374], ["B", 0.4956, 0.0481, 0.2392], ["B", 0.0222, 0.6493, 0.716], ["O", 0.5859, 0.7104, 0.9735], ["O", 0.4805, 0.7328, 0.6468], ["B", 0.013, 0.2559, 0.26], ["La", 0.3125, 0.0767, 0.7981], ["La", 0.7408, 0.1276, 0.3492], ["O", 0.7659, 0.6833, 0.3372], ["O", 0.9109, 0.3253, 0.2824], ["O", 0.2655, 0.197, 0.48], ["O", 0.1183, 0.6566, 0.1873], ["B", 0.5377, 0.3411, 0.4126], ["B", 0.8412, 0.5936, 0.3318], ["B", 0.7861, 0.1583, 0.8305], ["O", 0.2474, 0.0367, 0.5762], ["B", 0.5713, 0.462, 0.9275], ["B", 0.8686, 0.6994, 0.9046], ["B", 0.3252, 0.8812, 0.9826], ["O", 0.1384, 0.1879, 0.9006], ["B", 0.1637, 0.4399, 0.3129], ["B", 0.6663, 0.636, 0.8975], ["B", 0.8736, 0.7917, 0.5878], ["O", 0.0498, 0.4873, 0.8856], ["O", 0.6314, 0.2923, 0.3491], ["O", 0.3813, 0.0331, 0.2714], ["O", 0.9409, 0.8176, 0.4873], ["O", 0.3697, 0.2484, 0.8902], ["B", 0.9949, 0.572, 0.9887], ["O", 0.9633, 0.7124, 0.8094], ["La", 0.1002, 0.8411, 0.9038], ["O", 0.0111, 0.3449, 0.7383], ["O", 0.6781, 0.6757, 0.6409], ["B", 0.6399, 0.8138, 0.992], ["La", 0.6278, 0.8159, 0.3186], ["O", 0.2772, 0.6105, 0.5529], ["O", 0.009, 0.0356, 0.1966], ["O", 0.2906, 0.5271, 0.9093], ["B", 0.2177, 0.6531, 0.654], ["B", 0.8996, 0.8909, 0.4145], ["B", 0.4497, 0.8198, 0.5872], ["B", 0.906, 0.2957, 0.7446], ["O", 0.3328, 0.8612, 0.6111], ["B", 0.7836, 0.6136, 0.6195], ["O", 0.8552, 0.9016, 0.1798], ["O", 0.8317, 0.336, 0.4773], ["O", 0.3268, 0.4073, 0.1042], ["O", 0.4145, 0.2585, 0.1943], ["O", 0.6982, 0.832, 0.0898], ["O", 0.7921, 0.9449, 0.4339], ["O", 0.4407, 0.8989, 0.9905], ["O", 0.6452, 0.5264, 0.8598], ["O", 0.7619, 0.6902, 0.8575], ["B", 0.3098, 0.1288, 0.5467], ["O", 0.26, 0.4417, 0.7201], ["B", 0.775, 0.1331, 0.0438], ["B", 0.4892, 0.1935, 0.1085], ["B", 0.0291, 0.4572, 0.775], ["O", 0.8805, 0.6726, 0.5921], ["O", 0.4969, 0.9776, 0.8113], ["O", 0.7617, 0.1144, 0.9379], ["O", 0.5571, 0.5534, 0.543], ["B", 0.5078, 0.1926, 0.5441], ["O", 0.0284, 0.532, 0.6942], ["O", 0.5324, 0.503, 0.0371], ["O", 0.2403, 0.6452, 0.7663], ["O", 0.805, 0.4968, 0.3793], ["O", 0.003, 0.5111, 0.0865], ["O", 0.0624, 0.8407, 0.1276], ["B", 0.4727, 0.2821, 0.9239], ["O", 0.8292, 0.3156, 0.671], ["O", 0.4708, 0.7369, 0.2338], ["O", 0.958, 0.598, 0.2938], ["B", 0.521, 0.929, 0.9051], ["B", 0.8185, 0.3879, 0.5913], ["O", 0.1141, 0.4542, 0.2167], ["O", 0.0168, 0.0562, 0.9958], ["B", 0.021, 0.1025, 0.1087], ["O", 0.1035, 0.0079, 0.8028], ["O", 0.0713, 0.671, 0.0009], ["O", 0.523, 0.2247, 0.0031], ["O", 0.5366, 0.3614, 0.8716], ["La", 0.6582, 0.9793, 0.6482], ["B", 0.5057, 0.5494, 0.4447], ["B", 0.8166, 0.8515, 0.0807], ["O", 0.7954, 0.5007, 0.6249], ["B", 0.5722, 0.6536, 0.611], ["B", 0.267, 0.5343, 0.8006], ["B", 0.9755, 0.9168, 0.2043], ["B", 0.2694, 0.9178, 0.5405], ["O", 0.2597, 0.9628, 0.9422], ["O", 0.5341, 0.0942, 0.1373], ["O", 0.315, 0.6301, 0.2988], ["La", 0.1824, 0.3702, 0.9844], ["B", 0.0806, 0.0908, 0.8948], ["O", 0.7923, 0.1453, 0.1463], ["O", 0.6128, 0.1419, 0.5321], ["B", 0.0396, 0.5499, 0.1946], ["O", 0.2234, 0.8727, 0.4483], ["O", 0.1051, 0.7081, 0.6505], ["O", 0.986, 0.9021, 0.325], ["O", 0.076, 0.2222, 0.3377], ["O", 0.4874, 0.6466, 0.3968], ["B", 0.8512, 0.39, 0.3787], ["La", 0.1317, 0.69, 0.4122], ["O", 0.8841, 0.6105, 0.9714], ["O", 0.633, 0.8978, 0.9223], ["O", 0.2668, 0.3731, 0.2994], ["B", 0.4195, 0.6712, 0.3098], ["O", 0.4112, 0.1403, 0.5981], ["O", 0.124, 0.4893, 0.4218], ["B", 0.0848, 0.7232, 0.1089], ["La", 0.2712, 0.4054, 0.5231], ["La", 0.3741, 0.6215, 0.0767], ["O", 0.5283, 0.8697, 0.5186], ["O", 0.478, 0.4439, 0.3955], ["O", 0.816, 0.8699, 0.6649], ["O", 0.8813, 0.2244, 0.8262], ["O", 0.883, 0.8174, 0.9783], ["O", 0.278, 0.7842, 0.0082]]}, "run_times": ["r²SCAN and HSE06 on the channel's crystal in our DFT code (8 atoms): 8 s on 16 vCPUs (Intel Xeon).", "melt, quench and vibrations of the glass with PET-MAD, 6 runs (125 atoms): 1,100 to 3,054 s each on 4 vCPUs (AMD EPYC, Intel Xeon).", "r²SCAN relaxation of the glass in our DFT code, 6 runs (125 atoms): 341 to 1,145 s each on 16 vCPUs (AMD EPYC, Intel Xeon).", "levels of the glass in our DFT code, once with HSE06 and twice with dielectric-dependent PBE0, 6 runs (125 atoms): 296 to 749 s each on 16 vCPUs (AMD EPYC, Intel Xeon).", "melt and quench of the insulator on the channel with PET-MAD, 10 runs (295 atoms): 1,241 to 2,439 s each on 16 vCPUs (AMD EPYC).", "r²SCAN relaxation of the stack in our DFT code, 10 runs (391 atoms): 272 to 603 s each on 16 vCPUs (AMD EPYC, Intel Xeon)."]}